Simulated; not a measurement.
{"formula": "C18H8N4O2", "space_group": "C2/m", "property": "refractive index and optical absorption", "method": {"name": "r²SCAN+rVV10 by independent particles, moved to HSE06's gap, without excitons, local fields, phonons or spin–orbit coupling", "program": "dft", "known_error": "In our tests on three crystals of molecules or rare-gas atoms the refractive index was 6 to 9% too high, partly because their relaxed cells are denser than the measured ones."}, "notes": ["Local fields, which are strong in a molecule or a molecular ion, would lower the index most along its bonds, and can halve the birefringence, though they hardly changed a carbonate's.", "The onsets rest on HSE06's gap, which is too narrow in such crystals, and leave out excitons, which lower a real edge and so take back much of that error, or reverse it. In our two tests, that gap lay 0.3 and 0.4 eV above the measured edge of absorption.", "Coordinates of k are in the reciprocal axes of the conventional cell."], "caution": "The crystal's structure or ground state is in some doubt; see the notes after the results.", "values": {"refractive_index_at_long_wavelengths": 2.03, "electronic_permittivity": 4.14, "refractive_index_at_589_nm": 2.16, "refractive_index_at_589_nm_by_polarisation": {"at 29° from c": 1.56, "at 32° from a": 2.15, "along b": 2.64}, "birefringence_at_long_wavelengths": 0.885, "birefringence_at_589_nm": 1.08, "abbe_number": 9.7, "onset_of_direct_absorption_at_1_per_μm_eV": 3.27, "onset_above_band_gap_eV": 0.48, "onset_of_direct_absorption_at_10_per_μm_eV": 3.59, "direct_absorption_at_589_nm_per_μm": 0, "efficiency_of_an_ideal_solar_cell_0.5_μm_thick_by_direct_absorption_percent": 3.5}, "structure": {"cell": {"a": 10.333, "b": 15.953, "c": 3.683, "beta": 93.72}, "sites": [["C", "4i", 0.1281, 0, 0.2057], ["C", "8j", 0.0611, 0.2306, 0.1012], ["C", "8j", 0.0603, 0.3729, 0.1033], ["C", "8j", 0.0618, 0.0794, 0.0989], ["C", "8j", 0.1213, 0.154, 0.1977], ["H", "8j", 0.1076, 0.4313, 0.186], ["H", "8j", 0.2133, 0.1553, 0.3565], ["O", "4i", 0.2338, 0, 0.3788], ["N", "8j", 0.1205, 0.3036, 0.2046]], "relaxed_in": "r²SCAN+rVV10", "starting_structure": "a measured one from the Crystallography Open Database"}, "ground_state": {"method": "r²SCAN+rVV10", "program": "dft", "energy_above_hull_meV_per_atom": 273, "magnetic_order": "none"}, "notes_on_the_results": {"notes": ["Every transition is moved up by 1.06 eV, which makes the least direct gap 2.79 eV, as in HSE06. That is also its band gap.", "The transition across r²SCAN+rVV10's least direct gap, at the zone-boundary point k = (0, 1, 0.5), is forbidden or nearly so: its Kane energy 2|p|²/m is under 0.01 eV. The first transition at that point whose mean Kane energy is 1 eV or more lies 1.08 eV higher.", "Direct absorption that is under 1 per μm, but can still matter in a thick piece, begins at the least direct gap of 2.79 eV.", "Some polarisation reaches 1 per μm at 2.91 eV, and at 3.56 eV all of them do, a spread of 0.65 eV. The first polarisation lies at 14° from a and the last at 7° from c, 65° apart. In between, the strongest absorption falls back to 0.90 per μm, at 3.20 eV.", "Up to 10 eV, the mean ε₂, smoothed by 0.1 eV, has 6 peaks, of which the lowest in energy and the most prominent are 10 at 4.4 eV, 3.4 at 5.9 eV, 2.2 at 6.9 eV and 2.3 at 8.1 eV.", "Sunlight (AM1.5G) offers 3.2 mA/cm² above the band gap of 2.79 eV, of which a film 500 nm thick on a mirror, with no reflection at its front, absorbs 1.5. With only the radiative loss of a perfect absorber with that gap, a film's efficiency would be 3.5%.", "The remaining notes are on the crystal's structure and ground state.", "Its volume ends 6% smaller than in the measured structure from which it began. The calculation leaves out thermal and zero-point expansion.", "In our tests on crystals of molecules, so narrow a gap in r²SCAN+rVV10 was typically 25 to 40% narrower than HSE06's, which may itself be too narrow."]}, "run_times": {"this_property": ["HSE06 single point with band energies (32 atoms, 40 k-points, bands at 4 k-points): 24 s on 16 vCPUs (AMD EPYC).", "r²SCAN+rVV10 single point with independent-particle optics (32 atoms, 63 k-points, 132 bands, k·p interpolation between the k-points): 25 s on 16 vCPUs (AMD EPYC).", "r²SCAN+rVV10 single point with independent-particle optics (32 atoms, 63 k-points, 1 k-point for the optics, 42 empty bands): 15 s on 16 vCPUs (AMD EPYC).", "Together these used 17 vCPU-minutes."]}}